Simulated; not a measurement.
{"formula": "Na2LiAlH6", "space_group": "R-3", "property": "relaxed structure and formation energy", "method": {"name": "r²SCAN", "program": "dft", "known_error": "On compounds other than oxides and halides in our tests, it missed measured formation enthalpies by 0.06 eV per atom and volumes by 1.6% on average. Its competing phases and elements may have used any of our builds. Put on one zero, their energies agreed within 0.13 meV per atom in nine of ten, but about one magnetic run in fifty ended in another state."}, "notes": ["A learned potential took the relaxation's first steps, and DFT finished it. No distortion of lower symmetry was looked for, except any that an order of spins or orbitals brings, so the crystal may be unstable against one.", "The hull is built from a list of measured and predicted phases of these elements, in the same method. Most of those were relaxed by a learned potential and then loosely by DFT, which in a few left the potential's cell as it was.", "The formation energy leaves out zero-point energy, which matters with so much hydrogen.", "The formation energy is relative to bcc Na, bcc Li, fcc Al and H₂ molecules.", "The gap in r²SCAN is typically 20 to 30% too narrow, by our tests."], "values": {"formation_energy_eV_per_atom": -0.305, "energy_above_hull_meV_per_atom": 0, "cohesive_energy_eV_per_atom": 2.44, "band_gap_eV": 3.61, "gap_is_direct": false, "least_direct_gap_eV": 3.98, "density_g_per_cm3": 1.47, "volume_Å3_per_atom": 9.71, "magnetic_order": "none", "dimensions_of_bonding": 3, "is_polar": false, "nearest_neighbours_Å": {"Al–H": 1.74, "Li–H": 1.94, "Na–H": 2.32}, "neighbours": {"Na": "12 H at 2.32 to 2.85 Å [distorted NaH₁₂ cuboctahedron]", "Li": "6 H at 1.94 Å [LiH₆ octahedron]", "Al": "6 H at 1.74 Å [AlH₆ octahedron]", "H": "1 Al at 1.74 Å, 1 Li at 1.94 Å and 4 Na at 2.32 to 2.85 Å"}, "shortest_distances_of_other_pairs_Å": {"Na–Al": 3.14, "Na–Li": 3.16, "Na–Na": 3.64, "Li–Al": 3.65}, "lowest_mixture_of_other_formulas": [{"formula": "Na5Al3H14", "space_group": "P4/mnc", "share_of_atoms": 0.55, "formation_energy_eV_per_atom": -0.239, "structure_is_from": "the Materials Project"}, {"formula": "Na3AlH6", "space_group": "P2_1/c", "share_of_atoms": 0.25, "formation_energy_eV_per_atom": -0.265, "structure_is_from": "the Materials Project"}, {"formula": "LiH", "space_group": "Fm-3m", "share_of_atoms": 0.2, "formation_energy_eV_per_atom": -0.468, "structure_is_from": "the Materials Project"}], "energy_above_that_mixture_meV_per_atom": -13}, "measured": ["Measured on Na2LiAlH6 (Fm-3m): density 1.405 g/cm³."], "structure": {"cell": {"a": 5.166, "c": 12.607}, "sites": [["Na", "6c", 0, 0, 0.2506], ["Li", "3a", 0, 0, 0], ["Al", "3b", 0, 0, 0.5], ["H", "18f", 0.0195, 0.4591, 0.2461]], "relaxed_in": "r²SCAN", "before_relaxation": {"source": "a calculated one from the Alexandria database", "space_group": "R-3", "cell": {"a": 5.158, "c": 12.579}, "sites": [["Na", "6c", 0, 0, 0.2503], ["Li", "3a", 0, 0, 0], ["Al", "3b", 0, 0, 0.5], ["H", "18f", 0.0174, 0.4573, 0.2467]]}}, "notes_on_the_results": {"notes": ["Through its 12 H, Na shares faces with 6 Na, 4 Li and 4 Al, and corners with 12 Na. Through its 6 H, Li shares faces with 8 Na, and corners with 6 Al. Through its 6 H, Al shares faces with 8 Na, and corners with 6 Li.", "Another structure of this formula, one from the Materials Project in space group P2_1/c, lies 1 meV per atom below the crystal, which counts as a tie, and has nearly the same volume.", "Another structure of this formula, one from the Materials Project in space group Fm-3m, lies 3 meV per atom above the crystal, which counts as a tie, and has nearly the same volume.", "No moments survive from a start with parallel spins.", "The band gap is indirect, from the zone-boundary point k = (0, 0.5, 1) to Γ. The least direct gap lies at Γ. Here k is in the reciprocal axes of the conventional cell."]}, "run_times": {"relaxation_and_ground_state": ["The learned potential PET-MAD, first guess at the structure, which DFT may not use (10 atoms): 26 s on 4 vCPUs (Intel Xeon).", "r²SCAN single point, 2 runs (10 atoms): 5 s (7×7×7 k-mesh) and 6 s (98 k-points, spin-polarised) on 4 vCPUs (Intel Xeon).", "r²SCAN relaxation (10 atoms, 98 k-points, 5 steps): 5 s on 4 vCPUs (Intel Xeon).", "r²SCAN single point with band energies, 2 runs (10 atoms, 98 k-points): 4 s (bands at 10 k-points) and 5 s (bands at 91 k-points) on 4 vCPUs (Intel Xeon).", "Together these used 3.4 vCPU-minutes."]}}